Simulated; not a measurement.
{"formula": "TiNiSn", "space_group": "F-43m", "property": "sound speeds, the Debye temperature, and rough estimates of the thermal conductivity", "method": {"name": "Christoffel's equation for sound, starting from the crystal as relaxed in BLYP", "program": "dft", "run_in": "BLYP", "by_quantity": ["Debye temperature, longitudinal speed of sound, transverse speed of sound: BLYP, from the elastic constants"], "in_general": "The elastic constants, from strained cells in the ground state's own method, give the speeds and the Debye temperature. Cahill's model gives the conductivity of a glass, and Slack's formula a rough one for the crystal, with no scattering calculated and the anharmonicity guessed from Poisson's ratio. In our test on 51 measured crystals, with r²SCAN's elastic constants, Slack's was typically off by a factor of 2.6, either way. The ground state's own program gives the stresses. Our own scripts fit the elastic constants to them, and apply the published formulas."}, "values": {"longitudinal_sound_speed_of_a_polycrystal_in_km/s": 5.26, "shear_sound_speed_of_a_polycrystal_in_km/s": 2.94, "Debye_mean_of_the_sound_speeds_in_km/s": 3.27, "highest_sound_speed_in_any_direction_in_km/s": 5.28, "lowest_sound_speed_in_any_direction_in_km/s": 2.92, "acoustic_impedance_of_a_polycrystal_in_MRayl": 35.8, "Debye_temperature_from_the_elastic_constants_in_K": 370, "least_lattice_thermal_conductivity_at_300_K_by_Cahill's_model_in_W/(m_K)": 0.81, "lattice_thermal_conductivity_at_300_K_by_Slack's_formula_in_W/(m_K)": 19.4}, "structure": {"cell": {"a": 6.034}, "sites": [["Ti", "4a", 0, 0, 0], ["Ni", "4c", 0.25, 0.25, 0.25], ["Sn", "4b", 0.5, 0.5, 0.5]], "relaxed_in": "BLYP", "starting_structure": "a calculated one from the Materials Project"}, "notes_on_the_results": {"notes": ["Sound, from the elastic constants by the DFT code's BLYP: in a polycrystal 5.26 km/s lengthwise and 2.94 in shear, from a bulk modulus of 110 GPa, a shear modulus of 58.9 GPa and a density of 6.81 g/cm³. Its acoustic impedance is 35.8 MRayl.", "The three waves' speeds in km/s are 5.28, 2.92 and 2.92 along a. Over all directions they range from 2.92 to 5.28.", "Debye temperature: 370 K, from a mean speed of 3.27 km/s, which is over the single crystal's directions and weights the slowest waves most.", "Cahill's model gives 0.81 W/(m K) at 300 K for the conductivity that its lattice would have as a glass, which is roughly the least that it could have.", "Slack's formula gives 19 W/(m K) at 300 K, for 3 atoms in the primitive cell and a Grüneisen parameter of 1.61, which is only guessed from Poisson's ratio, 0.27. No scattering of phonons was calculated."]}, "run_times": {"this_calculation": ["BLYP relaxation in a fixed cell for the elastic constants, 2 runs (3 atoms, 17×17×17 k-mesh): 16 s (4 steps) and 18 s (5 steps) on 16 vCPUs (AMD EPYC)."]}}